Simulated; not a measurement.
{"material": "amorphous SiO₂/largely crystalline HfO₂ with an oxide layer of 50% B and 50% Pa, at 3.6×10¹⁴ cations/cm²", "family": "thinner and thicker dipole layers between amorphous silica and largely crystalline hafnia", "design": {"dopant": "Pa", "codopant": "B", "share": 50, "cations": 4}, "added_cations_1e14_per_cm2": {"B": 1.81, "Pa": 1.81}, "method": "Learned potentials made this structure. NEP89 quenched the two films, and PET-MAD relaxed them, and then, with every mass set to 25 u, melted the middle of the stack at 5000 K, held it at 3200 K for 4.5 ps, cooled it to 1400 K in 9 ps and then to 100 K, and relaxed it. r²SCAN at 500 eV (PAW, Γ point, dipole correction) then relaxed it for up to 12 steps, towards 0.12 eV/Å. Atoms tagged 0 stayed where the potentials put them, and those tagged 2 moved as one body. The undoped stacks' and crystalline oxides' values were calculated beforehand in the DFT code, with the same PAW files. A threshold shift is the vacuum step of a blank, which is the same stack with a layer of HfO₂, less this stack's. The blank's layer has as many cations as this one. What HSE06 adds to the blank is taken from a blank with eight. No cell was tested for whether bonds still join the silica to the hafnia.", "check_against_measurements": "At this dose the method failed its check. With La, Al and Y, mean shifts from the blank were 0.165 V off, where predicting no shift gives 0.166, though the three came out in the measured order. From the stack with no layer, which wasn't the check's zero, they were 0.05 V off. The measured values were interpolated or scaled from other doses, and the other elements and quantities are unchecked at this one. No measured shift was compared for B. No measured shift was compared for Pa.", "limits": "There is no silicon channel, gate metal or fixed charge, and the layer was put at the interface by hand. The potentials have no explicit long-range electrostatics. PET-MAD's energies favour large dipoles more than r²SCAN's do, so it probably exaggerates differences between layers. The slab's free faces can set its gap. The melt's height is fixed by an assumed volume for each oxide, which the added thickness mostly repeats.", "note": "This is one small glass. Its step scatters from glass to glass by 0.6 to 1.2 V, depending on the layer, so only the mean of many is a prediction. A state's shares are as the DFT code divides it among the atoms, and another division would give other shares.", "zero_of_the_shifts": "The blank only adds HfO₂ to HfO₂, which should shift nothing, yet its vacuum step lies 0.21 ± 0.05 V from that of the stack with no layer, for an unknown cause. So the zero of these shifts is unsure by about that much, and those from the blank were mostly more negative than the measured ones.", "threshold_shift_of_all_cells_V": {"mean": -0.231, "standard_error": 0.065, "cells": 126, "mean_from_the_stack_with_no_layer": -0.014}, "r2SCAN": {"vacuum_step_hafnia_less_silica_eV": -0.299, "slab_gap_eV": 3.293, "highest_filled_state_shares": {"O": 0.95, "Si": 0.0, "Hf": 0.05, "B": 0.0, "Pa": 0.0}, "lowest_empty_state_shares": {"O": 0.09, "Si": 0.0, "Hf": 0.0, "B": 0.0, "Pa": 0.9}, "threshold_shift_V": -1.03, "largest_force_left_eV_per_angstrom": 0.153, "dopants": {"B": {"effective_coordination_number": 2.95, "oxygen_bond_angstrom": 1.365, "share_of_its_oxygens_on_Si": 0.33, "share_of_its_oxygens_on_Hf": 0.67}, "Pa": {"effective_coordination_number": 5.2, "oxygen_bond_angstrom": 2.133, "share_of_its_oxygens_on_Si": 0.1, "share_of_its_oxygens_on_Hf": 0.8}}, "Si_O_Si_bridges": 46, "oxygens_on_one_Si": 4, "O_O_bonds": 0}, "structure_from_the_learned_potentials": {"cell_angstrom": [10.5, 10.5, 28.0], "elements": "O Si O O Si O O O Si O O O Si Si O O Si O O Si Si Si O O O O O O O Si Si O O Si O Si Si O Si O O O O O O O Si O O Si O Si O Si O Si O O O Si O O O Si O O Si Si O O O O O O Hf O O Hf O Hf O Hf O O Hf O O O O O O Hf O O Hf Hf O O Hf O Hf O O O O O O Hf Hf Hf O Hf O Hf Hf O Hf O O O O Hf O O O Hf Hf O O Hf O O O Hf O O Hf O O O Hf O O O B O O O Pa O B Pa O O O O", "tags": "111010011110011110000000011011011100110100001000111110100110100100001011222122221211212122112121111122112111112221121122112212211222121112221221111111111111", "positions_angstrom": [[0.472, 8.442, 12.482], [9.445, 9.024, 12.302], [5.928, 6.126, 9.194], [5.727, 4.44, 7.39], [4.075, 7.969, 11.748], [9.86, 3.636, 5.99], [4.069, 10.345, 7.729], [7.372, 7.745, 10.343], [1.065, 1.882, 11.849], [7.041, 3.984, 9.818], [2.887, 6.99, 12.336], [3.89, 1.062, 5.386], [5.192, 7.603, 6.174], [5.711, 2.052, 11.049], [0.816, 4.792, 9.871], [3.232, 5.73, 9.175], [1.65, 6.046, 9.277], [2.062, 2.992, 5.739], [9.553, 6.292, 6.148], [6.739, 4.906, 8.548], [4.602, 10.347, 6.184], [10.162, 10.208, 6.616], [0.714, 2.523, 7.926], [4.682, 3.587, 5.302], [3.867, 2.398, 7.645], [8.265, 7.994, 12.714], [2.492, 1.267, 12.305], [0.279, 1.008, 5.819], [8.916, 2.254, 9.284], [8.434, 8.607, 9.48], [3.622, 2.554, 6.025], [1.367, 7.304, 10.272], [5.103, 0.757, 11.857], [7.056, 7.303, 11.876], [6.201, 0.14, 6.351], [4.479, 6.776, 9.018], [1.312, 7.202, 11.896], [0.634, 1.475, 10.351], [4.22, 1.172, 8.671], [3.259, 0.736, 9.921], [7.399, 4.626, 5.414], [4.439, 8.884, 5.476], [8.222, 4.952, 7.861], [5.248, 6.187, 5.38], [5.576, 1.644, 9.446], [1.017, 6.368, 7.856], [5.783, 4.693, 5.798], [9.318, 7.638, 8.484], [0.435, 5.875, 12.272], [0.306, 4.543, 11.38], [3.366, 9.391, 11.992], [3.577, 0.382, 11.477], [10.435, 1.594, 12.904], [8.778, 4.847, 6.315], [5.554, 7.78, 12.368], [7.301, 9.563, 6.854], [8.658, 9.953, 6.075], [1.376, 3.482, 12.003], [10.422, 5.29, 19.063], [10.303, 7.266, 7.24], [7.296, 2.165, 11.45], [10.142, 0.188, 8.17], [4.367, 7.405, 7.545], [8.205, 3.086, 10.468], [7.586, 9.566, 8.456], [0.325, 8.695, 6.586], [10.347, 1.604, 8.938], [0.586, 2.57, 6.311], [9.316, 3.909, 11.332], [6.732, 8.081, 6.451], [9.274, 9.37, 10.682], [4.272, 7.89, 10.145], [8.746, 9.414, 20.683], [5.247, 6.691, 20.883], [1.748, 8.166, 22.268], [6.924, 0.069, 19.077], [3.489, 1.77, 22.692], [10.494, 0.329, 21.162], [5.24, 4.162, 20.686], [10.494, 5.578, 21.169], [8.664, 0.038, 17.168], [5.249, 8.165, 22.273], [3.492, 5.298, 19.071], [5.826, 3.63, 14.126], [6.995, 0.327, 21.17], [6.934, 8.084, 18.716], [6.993, 1.767, 22.697], [1.66, 2.501, 16.905], [10.497, 9.461, 22.636], [1.745, 6.691, 20.88], [7.147, 5.733, 12.172], [8.777, 3.877, 18.63], [1.744, 1.442, 20.876], [5.424, 2.544, 16.962], [8.741, 2.914, 22.273], [1.747, 9.16, 18.56], [1.739, 5.246, 17.166], [7.071, 2.738, 18.859], [6.996, 1.257, 17.458], [5.09, 7.772, 16.972], [1.741, 2.913, 22.27], [7.0, 9.461, 22.646], [7.113, 5.307, 18.824], [8.612, 2.638, 16.73], [3.497, 7.021, 22.692], [3.619, 1.708, 14.88], [8.88, 3.856, 14.64], [5.266, 3.897, 18.533], [0.034, 1.161, 17.151], [3.438, 6.524, 17.446], [10.494, 1.766, 22.693], [3.495, 5.578, 21.167], [8.746, 6.692, 20.882], [7.294, 4.852, 13.935], [1.726, 3.812, 18.538], [8.744, 1.444, 20.88], [0.077, 6.554, 17.46], [1.721, 7.71, 17.013], [3.499, 9.464, 22.644], [10.498, 7.019, 22.697], [3.506, 0.045, 18.957], [8.742, 9.064, 18.561], [5.252, 9.412, 20.687], [5.245, 1.44, 20.883], [7.084, 6.175, 15.273], [8.748, 8.165, 22.27], [6.994, 5.577, 21.171], [10.423, 2.702, 18.67], [3.158, 4.821, 14.63], [3.494, 0.328, 21.166], [6.985, 4.21, 22.647], [1.751, 9.412, 20.683], [1.713, 10.437, 16.97], [5.241, 2.915, 22.272], [5.401, 10.494, 16.982], [0.023, 7.997, 18.886], [5.189, 9.165, 18.55], [8.736, 4.164, 20.689], [6.999, 7.017, 22.698], [1.742, 4.162, 20.686], [6.775, 6.635, 17.181], [10.487, 4.209, 22.643], [3.49, 4.212, 22.644], [9.298, 4.832, 16.8], [10.02, 0.733, 13.898], [0.038, 0.016, 18.962], [5.122, 5.275, 17.108], [8.782, 7.494, 17.123], [3.804, 3.441, 13.567], [9.301, 10.159, 13.423], [8.964, 3.768, 15.964], [3.528, 1.317, 16.894], [3.464, 7.992, 18.868], [4.756, 3.253, 11.548], [3.513, 2.806, 18.662], [10.289, 0.97, 15.172]]}, "structure_after_r2SCAN": {"cell_angstrom": [10.5, 10.5, 28.0], "elements": "O Si O O Si O O O Si O O O Si Si O O Si O O Si Si Si O O O O O O O Si Si O O Si O Si Si O Si O O O O O O O Si O O Si O Si O Si O Si O O O Si O O O Si O O Si Si O O O O O O Hf O O Hf O Hf O Hf O O Hf O O O O O O Hf O O Hf Hf O O Hf O Hf O O O O O O Hf Hf Hf O Hf O Hf Hf O Hf O O O O Hf O O O Hf Hf O O Hf O O O Hf O O Hf O O O Hf O O O B O O O Pa O B Pa O O O O", "tags": "111010011110011110000000011011011100110100001000111110100110100100001011222122221211212122112121111122112111112221121122112212211222121112221221111111111111", "positions_angstrom": [[0.443, 8.41, 12.482], [9.381, 8.902, 12.294], [5.917, 6.109, 9.196], [5.727, 4.44, 7.39], [4.096, 7.93, 11.757], [9.86, 3.636, 5.99], [4.069, 10.345, 7.729], [7.347, 7.694, 10.318], [1.07, 1.806, 11.824], [7.032, 3.941, 9.772], [2.873, 6.986, 12.333], [3.89, 1.062, 5.386], [5.192, 7.603, 6.174], [5.657, 2.127, 11.054], [0.857, 4.749, 9.909], [3.23, 5.728, 9.167], [1.646, 6.026, 9.282], [2.062, 2.992, 5.739], [9.553, 6.292, 6.148], [6.739, 4.906, 8.548], [4.602, 10.347, 6.184], [10.162, 10.208, 6.616], [0.714, 2.523, 7.926], [4.682, 3.587, 5.302], [3.867, 2.398, 7.645], [8.287, 7.779, 12.667], [2.5, 1.236, 12.304], [0.279, 1.008, 5.819], [8.911, 2.215, 9.325], [8.406, 8.577, 9.481], [3.622, 2.554, 6.025], [1.337, 7.274, 10.278], [5.116, 0.813, 11.872], [7.053, 7.137, 11.831], [6.201, 0.14, 6.351], [4.479, 6.776, 9.018], [1.302, 7.182, 11.902], [0.729, 1.518, 10.28], [4.22, 1.172, 8.671], [3.295, 0.687, 9.932], [7.399, 4.626, 5.414], [4.439, 8.884, 5.476], [8.222, 4.952, 7.861], [5.248, 6.187, 5.38], [5.566, 1.675, 9.454], [1.017, 6.368, 7.856], [5.783, 4.693, 5.798], [9.318, 7.638, 8.484], [0.452, 5.836, 12.295], [0.317, 4.5, 11.41], [3.465, 9.381, 12.043], [3.612, 0.369, 11.497], [10.348, 1.292, 12.669], [8.778, 4.847, 6.315], [5.567, 7.64, 12.347], [7.301, 9.563, 6.854], [8.658, 9.953, 6.075], [1.282, 3.404, 12.114], [10.699, 4.505, 18.76], [10.303, 7.266, 7.24], [7.25, 2.269, 11.506], [10.142, 0.188, 8.17], [4.367, 7.405, 7.545], [8.191, 3.086, 10.466], [7.586, 9.566, 8.456], [0.325, 8.695, 6.586], [10.347, 1.604, 8.938], [0.586, 2.57, 6.311], [9.291, 3.922, 11.345], [6.732, 8.081, 6.451], [9.237, 9.318, 10.691], [4.259, 7.887, 10.146], [9.016, 8.62, 20.381], [5.516, 5.897, 20.58], [2.017, 7.371, 21.966], [7.22, -0.725, 18.76], [3.758, 0.975, 22.39], [10.763, -0.466, 20.86], [5.51, 3.367, 20.383], [10.763, 4.783, 20.866], [8.969, -0.673, 16.859], [5.518, 7.37, 21.97], [3.734, 4.509, 18.697], [5.911, 3.321, 13.96], [7.264, -0.467, 20.867], [7.203, 7.307, 18.43], [7.262, 0.972, 22.395], [1.96, 1.72, 16.73], [10.766, 8.666, 22.333], [2.014, 5.896, 20.578], [7.13, 5.556, 12.008], [9.004, 3.12, 18.337], [2.013, 0.647, 20.574], [5.677, 1.764, 16.721], [9.01, 2.119, 21.971], [2.027, 8.35, 18.241], [1.944, 4.441, 16.829], [7.332, 1.945, 18.607], [7.258, 0.495, 17.168], [5.401, 7.002, 16.636], [2.011, 2.118, 21.967], [7.27, 8.666, 22.343], [7.388, 4.538, 18.575], [8.719, 1.97, 16.419], [3.766, 6.227, 22.39], [3.78, 1.629, 14.753], [8.972, 3.208, 14.338], [5.55, 3.136, 18.267], [0.323, 0.419, 16.926], [3.713, 5.702, 16.952], [10.763, 0.972, 22.391], [3.764, 4.783, 20.865], [9.015, 5.897, 20.579], [7.499, 4.346, 13.572], [1.982, 3.088, 18.27], [9.013, 0.65, 20.577], [0.326, 5.798, 17.161], [1.952, 6.935, 16.673], [3.768, 8.669, 22.341], [10.768, 6.224, 22.394], [3.77, -0.734, 18.634], [9.018, 8.321, 18.264], [5.522, 8.617, 20.385], [5.514, 0.646, 20.581], [7.414, 5.586, 14.958], [9.017, 7.37, 21.967], [7.263, 4.782, 20.868], [10.64, 1.934, 18.362], [3.678, 4.949, 14.826], [3.763, -0.467, 20.864], [7.254, 3.415, 22.344], [2.02, 8.618, 20.38], [1.988, 9.695, 16.674], [5.51, 2.121, 21.969], [5.629, 9.749, 16.697], [0.3, 7.219, 18.6], [5.448, 8.36, 18.232], [9.005, 3.369, 20.386], [7.268, 6.223, 22.395], [2.011, 3.368, 20.384], [7.072, 5.89, 16.908], [10.756, 3.415, 22.34], [3.759, 3.418, 22.341], [9.475, 4.134, 16.507], [10.044, 0.491, 13.756], [0.304, -0.774, 18.679], [5.485, 4.499, 16.836], [9.059, 6.791, 16.83], [3.886, 3.361, 13.696], [9.131, 10.009, 13.427], [9.076, 3.095, 15.664], [3.795, 0.594, 16.698], [3.732, 7.205, 18.464], [4.665, 3.298, 11.536], [3.792, 2.017, 18.384], [10.611, 0.636, 14.936]]}, "run_times": ["melt and quench of 2 cells with the learned potential PET-MAD, 64 runs (156 atoms): 2,902 to 4,770 s each on 4 vCPUs (AMD EPYC).", "r²SCAN relaxation, 127 runs (156 atoms): 248 to 3,036 s each on 16 vCPUs (AMD EPYC, Intel Xeon).", "HSE06 single point, 4 runs (156 atoms): 382 to 562 s each on 16 vCPUs (AMD EPYC)."]}